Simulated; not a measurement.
{"formula": "Y3MgCo", "space_group": "P-1", "property": "altermagnetism and spin splitting", "method": {"name": "r²SCAN", "program": "dft", "known_error": "Its classing of a given order agreed with a second analysis for all 137 antiferromagnets in our tests, so it is as sure as the calculated order and structure."}, "notes": ["These values belong to the calculated collinear order, which may well not be the real one, and another order would have others.", "The remaining notes are on the crystal's structure and ground state.", "r²SCAN puts the magnetic metals Cr, Fe and Co too low in energy beside many of their compounds, so one that has been made can seem unstable, most of all where that element is among its competing phases.", "r²SCAN can give a metal moments that are too large, or that the real one lacks, and can choose the wrong order."], "values": {"is_altermagnet": false, "largest_spin_moment_within_a_sphere_μB": 1.28}, "structure": {"cell": {"a": 5.574, "b": 6.37, "c": 8.663, "alpha": 71.44, "beta": 78.39, "gamma": 66.02}, "sites": [["Y", "2i", 0.0204, 0.1833, 0.1032], ["Y", "2i", 0.3668, 0.4673, 0.2272], ["Y", "2i", 0.3702, 0.163, 0.6901], ["Mg", "2i", 0.106, 0.7429, 0.5267], ["Co", "2i", 0.4615, 0.8429, 0.9859]], "relaxed_in": "r²SCAN", "starting_structure": "a calculated one from the Alexandria database"}, "ground_state": {"method": "r²SCAN", "program": "dft", "energy_above_hull_meV_per_atom": 64, "magnetic_order": "antiferromagnetic"}, "notes_on_the_results": {"notes": ["In the calculated order, spins are parallel out to 4.14 Å, and opposed in all of the Co–Co pairs at 4.69 Å and in all at 5.57 Å. The real crystal's pattern can be another.", "It isn't an altermagnet, since a translation takes one spin's atoms to the other's, which makes the two spins' bands the same at every k-point. None of the orders that were searched is one."]}}